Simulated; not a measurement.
{"formula": "LiMnO(PO4)", "space_group": "P-1", "property": "phonon spectrum", "method": {"name": "harmonic phonons by finite displacements in r²SCAN+U", "program": "The DFT code for the forces and phonopy 4.13 for the interpolation, with our own scripts for the force constants and sums", "known_error": "In our tests of r²SCAN on magnetic insulators, mostly with a U, the highest optical frequency at Γ, without any longitudinal shift, was typically 1% from the measured one and at worst 35% (17 crystals), and the entropy, which lacks the spins' part, up to 22% too low (4)."}, "notes": ["The force constants are from frozen waves at 8 distinct wavevectors, on a superlattice that is at least 10 Å across.", "The LO–TO splitting is from Born charges and ε∞ found by perturbation theory with PBEsol+U, on the crystal as relaxed in PBEsol+U, with a U of 3.9 eV on Mn, so the longitudinal modes and the highest frequency are less sure than the rest.", "The optical frequencies at Γ are without the shift of the longitudinal modes.", "The sums over the modes are given whether or not the crystal survives to each temperature, and leave out anharmonicity, thermal expansion and the spins' part.", "An instability between the calculated wavevectors could be missed, as could a weak one to a uniform strain.", "The Debye temperature is that of a Debye spectrum with the same mean frequency, and can lie far from the usual one, which rests on the sound waves.", "The dispersion's lines are in the reciprocal axes of the conventional cell, and run from Γ up to the wave that doubles the primitive cell. A point with * is interpolated, which is least sure for the lowest branches, and can make a real mode imaginary. At ζ = 0 the longitudinal modes have their shift for that direction.", "Wavevectors q are in the reciprocal axes of the conventional cell.", "The remaining notes are on the crystal's structure and ground state.", "In our tests on oxides, the gap in r²SCAN with a U missed measured ones by 0.5 eV on average, and was about as often too wide as too narrow.", "r²SCAN+U can choose the wrong magnetic order, or give one to a crystal that really has none."], "values": {"has_imaginary_modes": false, "highest_frequency_cm-1": 1171, "optical_frequencies_at_gamma_cm-1": [97, 111, 135, 156, 168, 192, 214, 253, 287, 293, 299, 299, 302, 310, 321, 325, 353, 362, 362, 389, 395, 400, 414, 436, 483, 490, 527, 530, 545, 565, 575, 587, 602, 615, 618, 637, 772, 955, 980, 983, 986, 1010, 1035, 1046, 1098], "highest_longitudinal_frequency_at_gamma_cm-1": 1142, "frequencies_at_zone_boundary_cm-1": {"q = (0, 1/2, 0)": [80, 101, 123, 126, 156, 160, 189, 190, 207, 218, 243, 252, 277, 284, 285, 301, 307, 308, 340, 347, 349, 352, 373, 384, 424, 425, 449, 493, 503, 530, 544, 554, 560, 572, 588, 597, 604, 637, 647, 779, 961, 975, 980, 993, 1026, 1047, 1085, 1130], "q = (0, 0, 1/2)": [88, 106, 129, 135, 140, 162, 168, 170, 199, 204, 216, 238, 266, 277, 301, 311, 325, 330, 334, 353, 371, 392, 401, 418, 420, 428, 460, 467, 482, 497, 520, 542, 575, 586, 602, 615, 618, 635, 773, 776, 956, 982, 985, 1005, 1037, 1039, 1094, 1098], "q = (1/2, 0, 0)": [96, 96, 123, 126, 134, 161, 196, 209, 214, 231, 235, 248, 266, 281, 292, 299, 303, 308, 318, 334, 359, 360, 381, 385, 410, 451, 452, 477, 498, 532, 547, 552, 564, 566, 581, 597, 623, 626, 653, 778, 970, 978, 986, 998, 1020, 1035, 1049, 1171], "q = (1/2, 0, 1/2)": [96, 99, 124, 136, 140, 180, 201, 201, 217, 231, 245, 252, 268, 277, 286, 296, 308, 324, 339, 340, 376, 378, 385, 396, 410, 434, 456, 460, 489, 495, 543, 550, 569, 584, 597, 609, 634, 644, 748, 771, 971, 977, 986, 1008, 1012, 1038, 1062, 1138], "q = (0, 1/2, 1/2)": [97, 105, 121, 141, 161, 170, 190, 203, 204, 226, 246, 262, 266, 277, 286, 295, 296, 320, 337, 359, 365, 366, 382, 398, 422, 437, 455, 457, 496, 501, 545, 546, 558, 588, 615, 616, 624, 630, 745, 773, 958, 976, 988, 1004, 1024, 1028, 1087, 1122], "q = (1/2, 1/2, 0)": [113, 116, 139, 156, 176, 181, 208, 211, 219, 232, 236, 247, 262, 270, 285, 296, 303, 316, 318, 336, 355, 356, 378, 396, 416, 420, 453, 473, 480, 519, 527, 560, 564, 574, 603, 605, 618, 623, 648, 772, 966, 979, 988, 1002, 1009, 1050, 1074, 1148], "q = (1/2, 1/2, 1/2)": [119, 121, 126, 158, 166, 195, 217, 218, 221, 233, 254, 256, 259, 269, 286, 298, 307, 328, 335, 341, 350, 362, 364, 395, 411, 437, 459, 465, 500, 505, 529, 543, 579, 585, 598, 605, 635, 639, 744, 747, 972, 977, 990, 1006, 1006, 1034, 1096, 1125]}, "dispersion_cm-1": {"(ζ, 0, 0)": {"ζ = 0": [0, 0, 0, 101, 111, 135, 157, 168, 194, 214, 253, 287, 294, 299, 302, 302, 310, 322, 325, 354, 361, 364, 395, 398, 414, 429, 455, 483, 493, 530, 541, 554, 567, 584, 587, 602, 615, 618, 640, 772, 965, 980, 983, 1003, 1010, 1046, 1098, 1141], "ζ = 1/4*": [57, 63, 102, 118, 124, 143, 181, 191, 201, 221, 232, 261, 271, 289, 297, 303, 310, 323, 329, 349, 355, 373, 383, 397, 418, 426, 453, 482, 493, 530, 542, 551, 566, 573, 586, 602, 613, 629, 648, 775, 967, 978, 990, 998, 1016, 1043, 1067, 1159], "ζ = 1/2": [96, 96, 123, 126, 134, 161, 196, 209, 214, 231, 235, 248, 266, 281, 292, 299, 303, 308, 318, 334, 359, 360, 381, 385, 410, 451, 452, 477, 498, 532, 547, 552, 564, 566, 581, 597, 623, 626, 653, 778, 970, 978, 986, 998, 1020, 1035, 1049, 1171]}, "(0, ζ, 0)": {"ζ = 0": [0, 0, 0, 108, 111, 135, 160, 168, 192, 214, 260, 287, 293, 299, 302, 304, 316, 325, 328, 356, 361, 362, 393, 395, 414, 427, 443, 483, 506, 530, 531, 556, 572, 577, 587, 602, 615, 618, 638, 772, 955, 983, 984, 1010, 1035, 1046, 1098, 1103], "ζ = 1/4*": [70, 86, 109, 122, 145, 156, 164, 178, 189, 199, 248, 255, 276, 281, 296, 311, 314, 326, 343, 351, 357, 368, 378, 390, 418, 424, 446, 488, 501, 528, 540, 557, 564, 576, 583, 599, 616, 631, 638, 775, 958, 978, 984, 999, 1031, 1048, 1090, 1118], "ζ = 1/2": [80, 101, 123, 126, 156, 160, 189, 190, 207, 218, 243, 252, 277, 284, 285, 301, 307, 308, 340, 347, 349, 352, 373, 384, 424, 425, 449, 493, 503, 530, 544, 554, 560, 572, 588, 597, 604, 637, 647, 779, 961, 975, 980, 993, 1026, 1047, 1085, 1130]}, "(0, 0, ζ)": {"ζ = 0": [0, 0, 0, 111, 119, 135, 157, 168, 192, 214, 253, 287, 298, 299, 302, 304, 314, 325, 332, 353, 361, 372, 395, 396, 405, 414, 439, 483, 490, 529, 530, 547, 574, 587, 602, 615, 618, 637, 735, 772, 957, 980, 983, 1010, 1024, 1046, 1079, 1098], "ζ = 1/4*": [59, 72, 108, 119, 131, 138, 154, 183, 185, 210, 237, 261, 278, 286, 299, 308, 327, 334, 336, 350, 363, 384, 397, 408, 412, 428, 437, 481, 490, 516, 524, 540, 574, 586, 603, 616, 617, 635, 750, 780, 956, 981, 984, 1007, 1030, 1044, 1086, 1098], "ζ = 1/2": [88, 106, 129, 135, 140, 162, 168, 170, 199, 204, 216, 238, 266, 277, 301, 311, 325, 330, 334, 353, 371, 392, 401, 418, 420, 428, 460, 467, 482, 497, 520, 542, 575, 586, 602, 615, 618, 635, 773, 776, 956, 982, 985, 1005, 1037, 1039, 1094, 1098]}}, "density_of_states": {"bin_width_cm-1": 100, "percent_of_modes": [2, 14, 16, 16, 11, 12, 8, 3, 0, 7, 8, 2]}, "mean_frequency_cm-1": 483, "mean_frequency_by_element_cm-1": {"Li": 311, "Mn": 343, "P": 632, "O": 515}, "debye_temperature_of_the_mean_frequency_K": 926, "widest_gap_cm-1": 143, "branch_groups": [{"branches": 40, "range_cm-1": [0, 810], "kinetic_energy_percent": {"O": 61, "Li": 15, "Mn": 15}}, {"branches": 8, "range_cm-1": [953, 1171], "kinetic_energy_percent": {"O": 71, "P": 28}}], "zero_point_energy_meV_per_atom": 89.8, "vibrational_free_energy_meV_per_atom": {"50 K": 90, "100 K": 89, "200 K": 83, "298 K": 71, "600 K": 3, "1000 K": -138}, "vibrational_entropy_J_per_K_mol_atoms": {"50 K": 0.5, "100 K": 2.7, "200 K": 8.7, "298 K": 14.4, "600 K": 28.0, "1000 K": 39.6}, "isochoric_heat_capacity_J_per_K_mol_atoms": {"50 K": 1.5, "100 K": 5.4, "200 K": 12.2, "298 K": 16.4, "600 K": 21.8, "1000 K": 23.7}, "isochoric_specific_heat_at_298_K_J_per_g_K": 0.758, "mean_on_site_force_constant_N_per_m": {"Li": 51, "Mn": 469, "P": 947, "O": 332}, "rms_displacement_along_one_axis_at_298_K_Å": {"Li": 0.174, "Mn": 0.058, "P": 0.06, "O": 0.082}, "rms_displacement_along_one_axis_at_0_K_Å": {"Li": 0.105, "Mn": 0.035, "P": 0.038, "O": 0.055}, "rms_displacement_by_axis_at_298_K_Å": {"Li": {"a": 0.109, "b": 0.116, "c": 0.248}, "Mn": {"a": 0.06, "b": 0.06, "c": 0.052}, "P": {"a": 0.056, "b": 0.061, "c": 0.062}, "O": {"a": 0.077, "b": 0.083, "c": 0.081}}}, "structure": {"cell": {"a": 5.089, "b": 5.196, "c": 6.82, "alpha": 106.54, "beta": 106.98, "gamma": 99.7}, "sites": [["Li", "2i", 0.2751, 0.6523, 0.2514], ["Mn", "1a", 0, 0, 0], ["Mn", "1b", 0, 0, 0.5], ["P", "2i", 0.3217, 0.649, 0.757], ["O", "2i", 0.1016, 0.9466, 0.2601], ["O", "2i", 0.1054, 0.666, 0.8764], ["O", "2i", 0.2583, 0.7874, 0.5831], ["O", "2i", 0.3094, 0.3412, 0.648], ["O", "2i", 0.3739, 0.2281, 0.0744]], "relaxed_in": "r²SCAN+U (U = 1.7 eV on Mn)", "starting_structure": "a calculated one from the Materials Project"}, "ground_state": {"method": "r²SCAN+U", "program": "dft", "energy_above_hull_meV_per_atom": 18, "magnetic_order": "antiferromagnetic"}, "notes_on_the_results": {"notes": ["The zone's boundary is listed only where a wave doubles the cell. The softest mode there has 49% of its kinetic energy on O, 23% on Li and 20% on Mn. Li moves furthest.", "The forces are those of its calculated antiferromagnetic order at 0 K."]}, "run_times": {"this_property": ["r²SCAN+U single point, 232 runs (spin-polarised): from 18 s (32 atoms, 108 k-points) to 68 s (64 atoms, 54 k-points) on 16 vCPUs, summing to 3.0 h.", "PBEsol+U single point, 2 runs (32 atoms, spin-polarised): 11 s (40 k-points) and 25 s (140 k-points) on 16 vCPUs (AMD EPYC).", "PBEsol+U relaxation (32 atoms, 40 k-points, spin-polarised, 7 steps): 21 s on 16 vCPUs (AMD EPYC).", "PBEsol+U single point with band energies, 3 runs (32 atoms, 140 k-points, spin-polarised): from 16 s (bands at 15 k-points) to 40 s (bands at 116 k-points) on 16 vCPUs (AMD EPYC), summing to 91 s.", "PBEsol+U DFPT permittivity and Born charges with their ground state (32 atoms, 90 k-points, further k-points of its own for the field's response, spin-polarised): 1.8 min on 16 vCPUs (AMD EPYC).", "phonopy, phonon spectrum and thermal properties from given force constants (16 atoms): 10 s on 4 vCPUs (AMD EPYC).", "phonopy, phonon density of states from given force constants (16 atoms): 5 s on 4 vCPUs (AMD EPYC).", "phonopy, phonon dispersion from given force constants (16 atoms): 1 s on 4 vCPUs (AMD EPYC).", "Together these used 48 vCPU-hours."]}}